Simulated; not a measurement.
{"formula": "GaSe", "space_group": "R-3m", "property": "Seebeck coefficient against doping and temperature", "of": {"carriers": "holes"}, "method": {"name": "Boltzmann equation at a constant relaxation time, on r²SCAN's bands with spin–orbit coupling and without rVV10", "program": "The DFT code and BoltzTraP2 26.3.1", "known_error": "In our only tests with gaps over 1 eV in r²SCAN, on three oxides and TiCoSb, whose gaps reach 2.2 eV, it fell short of all 14 measured coefficients, typically by a third. Our checks add no k-points between the lines that a note describes, so a value can occasionally be off by several times what they show, above all where many bands cross near an edge, as in a supercell."}, "notes": ["Each mass is that of one parabolic band with as many holes and the same conductivity or Seebeck coefficient.", "The values without an axis are for grains of all orientations side by side.", "While one sign of carrier conducts, the coefficient depends on how the relaxation time changes with energy, and not on its length. The second set of values has scattering in proportion to the density of states, which in doped crystals missed measurements by more, nearly always falling short, and sometimes had the wrong sign.", "The highest power factor is sought among the dopings of 10¹⁷ to 10²¹ per cm³ that give the coefficient the carriers' own sign, and leave the Fermi level within 0.5 eV of the gap.", "Doping only moves the Fermi level in the static crystal's bands, which is crude at 10²¹ per cm³. Phonon drag and polarons are left out, and whether the crystal can be so doped or so heated isn't calculated.", "The remaining notes are on the crystal's structure and ground state.", "The gap in r²SCAN+rVV10 is typically 20 to 30% too narrow, by our tests."], "values": {"net_doping_per_cm3": [1e+18, 1e+19, 1e+20, 1e+21], "seebeck_coefficient_microvolt_per_K": {"300 K": [426, 234, 82, 20], "600 K": [519, 323, 145, 39], "900 K": [574, 377, 190, 58]}, "seebeck_coefficient_with_scattering_by_density_of_states_microvolt_per_K": {"300 K": [376, 186, 50, 6], "600 K": [466, 271, 100, 13], "900 K": [519, 323, 140, 22]}, "seebeck_coefficient_by_axis_microvolt_per_K": {"a": {"300 K": [438, 247, 95, 27], "600 K": [540, 344, 165, 53], "900 K": [600, 404, 216, 78]}, "c": {"300 K": [424, 232, 79, 16], "600 K": [514, 318, 139, 32], "900 K": [566, 369, 182, 48]}}, "conductivity_over_relaxation_time_1e18_per_ohm_m_s": {"300 K": [0.078, 0.77, 6.7, 44], "600 K": [0.069, 0.68, 6.3, 43], "900 K": [0.062, 0.62, 5.8, 42]}, "conductivity_over_relaxation_time_by_axis_1e18_per_ohm_m_s": {"a": {"300 K": [0.02, 0.2, 2.0, 22], "600 K": [0.02, 0.2, 2.1, 22], "900 K": [0.021, 0.21, 2.1, 22]}, "c": {"300 K": [0.19, 1.9, 16, 88], "600 K": [0.17, 1.6, 15, 87], "900 K": [0.15, 1.4, 13, 84]}}, "undoped_seebeck_coefficient_microvolt_per_K": {"600 K": -357, "900 K": -226}, "undoped_seebeck_coefficient_with_scattering_by_density_of_states_microvolt_per_K": {"600 K": -880, "900 K": -468}, "undoped_seebeck_coefficient_by_axis_microvolt_per_K": {"a": {"600 K": -948, "900 K": -661}, "c": {"600 K": 298, "900 K": 257}}, "undoped_conductivity_over_relaxation_time_1e18_per_ohm_m_s": {"600 K": 1.2e-05, "900 K": 0.0017}, "undoped_conductivity_over_relaxation_time_by_axis_1e18_per_ohm_m_s": {"a": {"600 K": 9.8e-06, "900 K": 0.0014}, "c": {"600 K": 1.8e-05, "900 K": 0.0025}}, "undoped_carriers_of_each_sign_per_cm3": {"600 K": 65000000000000.0, "900 K": 1.1e+16}, "fermi_level_below_the_valence_band_top_eV": {"300 K": [-0.06, 0.0, 0.11, 0.48], "600 K": [-0.19, -0.06, 0.09, 0.47], "900 K": [-0.33, -0.15, 0.06, 0.46]}, "conductivity_mass_in_electron_masses": {"300 K": [0.36, 0.37, 0.42, 0.64], "600 K": [0.41, 0.41, 0.45, 0.65], "900 K": [0.45, 0.45, 0.48, 0.67]}, "seebeck_mass_in_electron_masses": {"300 K": [0.59, 0.6, 0.62, 0.65], "600 K": [0.61, 0.61, 0.62, 0.66], "900 K": [0.62, 0.62, 0.63, 0.66]}, "highest_power_factor_over_relaxation_time_1e10_W_per_m_K2_s": {"300 K": 5.2, "600 K": 13, "900 K": 22}, "doping_at_that_power_factor_per_cm3": {"300 K": 4e+19, "600 K": 1e+20, "900 K": 2e+20}, "seebeck_coefficient_at_that_power_factor_microvolt_per_K": {"300 K": 139, "600 K": 145, "900 K": 149}, "gap_of_these_bands_eV": 1.3}, "structure": {"cell": {"a": 3.765, "c": 24.049}, "sites": [["Ga", "6c", 0, 0, 0.0504], ["Se", "6c", 0, 0, 0.235]], "relaxed_in": "r²SCAN+rVV10", "starting_structure": "a calculated one from the Alexandria database"}, "ground_state": {"method": "r²SCAN+rVV10", "program": "dft", "energy_above_hull_meV_per_atom": 0, "magnetic_order": "none"}, "notes_on_the_results": {"notes": ["The bands have a gap of 1.30 eV, against a gap of 1.32 eV without spin–orbit coupling.", "Within 0.3 eV of their top, the valence bands have maxima at the zone-boundary point k = (0, 0, 1.5) (one valley). Here k is in the reciprocal axes of the conventional cell. Valleys with a barrier of under 15 meV between them count as one. Where two bands cross, the interpolation can make the crossing look like a valley.", "The sums count the calculated bands' states within 1.2 eV of the band edges, with BoltzTraP2's limit on the Fermi function's argument (fd._FD_XMAX) set to 60. For the second set, our script finds the mean squared velocity at each energy in bins of 0.005 meV, on up to eight randomly shifted k-meshes.", "BoltzTraP2 interpolated the bands from 908 k-points that symmetry leaves distinct, and misses further points near the edges by about 1 meV. The crystal's lattice planes lie up to 8.0 Å apart, so each k-point near a band edge was put on a line of 16 across the zone, at right angles to those planes. As a check, the sums were repeated with lines of half as many, and with a Fourier series that is smoother from one line to the next, each time with other random shifts. That changes the given tables of Seebeck coefficients and conductivities by 1% or less, with a coefficient's size taken as at least 86 μV/K and at most 500.", "The undoped values hang on the gap, and the coefficient above all on the assumption that electrons and holes have the same relaxation time. At 600 and 900 K they hold only for a perfect crystal, since a real one's defects can outnumber so few carriers. At 300 K so few carriers cross the gap that they aren't given."]}, "run_times": {"this_property": ["r²SCAN single point, 2 runs (4 atoms): 4 s (100 k-points) and 6 s (400 k-points) on 4 vCPUs (AMD EPYC).", "r²SCAN single point with band energies, 2 runs (4 atoms, 100 k-points): 6 s (bands at 80 k-points) and 6 s (bands at 7 k-points) on 4 vCPUs (AMD EPYC).", "r²SCAN+SOC single point with band energies, 3 runs (4 atoms, 100 k-points): from 9 s (bands at 34 k-points) to 15 s (bands at 81 k-points) on 4 vCPUs (AMD EPYC), summing to 35 s.", "r²SCAN+SOC single point with band energies (4 atoms, 100 k-points, bands at 126 k-points): 8 s on 16 vCPUs (AMD EPYC).", "r²SCAN+SOC single point with band energies, 3 runs (4 atoms, 100 k-points): from 52 s to 59 s (both of those: bands at 220 k-points) on 4 vCPUs (Intel Xeon), summing to 2.8 min.", "BoltzTraP2, band interpolation and Boltzmann transport, 3 runs (4 atoms, 3 bands): from 17 s to 53 s (both of those: 908 irreducible k-points) on 4 vCPUs (AMD EPYC), summing to 1.9 min.", "BoltzTraP2, band interpolation and search for valleys (4 atoms, 3 bands, 255 irreducible k-points): 11 s on 4 vCPUs (Intel Xeon).", "Together these used 26 vCPU-minutes."]}}